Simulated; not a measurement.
{"formula": "Pd4Cu3In", "space_group": "I4/mmm", "property": "electric field gradients and quadrupole couplings", "method": {"name": "r²SCAN", "program": "our DFT code", "known_error": "In our tests on 74 crystals, 83 quadrupole couplings of various elements lay typically 10% from the measured ones, and within 25% four times in five, though small ones can be far off."}, "notes": ["The gradients are for atoms at rest. Vzz is the tensor's principal value of largest size. A coupling is the size of eQVzz/h, for the isotope's tabulated quadrupole moment Q (Stone, IAEA, INDC(NDS)-0833, 2021). A site's number counts its element's sites in the structure's order.", "Spin–orbit coupling is left out, which can move the gradients at and beside In. In our tests it moved some heavy elements' by next to nothing, and Bi's in Bi₂Se₃ by over half.", "The gradient at Pd is what is left of large parts that cancel. In our repeats of gradients over 0.3 × 10²¹ V/m² that passed our other checks, our DFT code's and VASP's sizes differed by over a quarter at 3 of 36 sites of Pd and 12 of 55 of Pt."], "caution": "Some of these results are doubtful; see the notes after them.", "structure": {"cell": {"a": 4.2, "c": 12.881}, "sites": [["Pd", "8g", 0, 0.5, 0.1316], ["Cu", "2a", 0, 0, 0], ["Cu", "4e", 0, 0, 0.2485], ["In", "2b", 0, 0, 0.5]], "relaxed_in": "r²SCAN", "starting_structure": "a guess, made by putting other elements into a known structure and scaling its cell"}, "values": {"sites": {"Pd": {"Vzz_1e21_V_per_m2": -2.73, "asymmetry": 0.61, "isotope": "105Pd", "quadrupole_coupling_size_MHz": 43.6, "highest_NQR_line_MHz": 12.3}, "Cu1": {"Vzz_1e21_V_per_m2": -1.52, "asymmetry": 0.0, "Vzz_axis": "along c", "isotope": "63Cu", "quadrupole_coupling_size_MHz": 8.07, "highest_NQR_line_MHz": 4.03}, "Cu2": {"Vzz_1e21_V_per_m2": 0.42, "asymmetry": 0.0, "Vzz_axis": "along c", "isotope": "63Cu", "quadrupole_coupling_size_MHz": 2.23, "highest_NQR_line_MHz": 1.12}, "In": {"Vzz_1e21_V_per_m2": -1.91, "asymmetry": 0.0, "isotope": "115In", "quadrupole_coupling_size_MHz": 35.7, "highest_NQR_line_MHz": 5.95}}}, "ground_state": {"method": "r²SCAN", "program": "our DFT code", "energy_above_hull_meV_per_atom": 0, "magnetic_order": "none"}, "notes_on_the_results": {"notes": ["At Cu2, a coarser mesh of k-points changes the gradient by 5%.", "By Löwdin's projections, Cu1's d orbitals hold 9.78 electrons, and dxy + dx²−y² − (dxz + dyz)/2 − dz² is −0.01, with z along the axis of Vzz; Cu2's d orbitals hold 9.78 electrons, and dxy + dx²−y² − (dxz + dyz)/2 − dz² is +0.01, with z along the axis of Vzz. These counts move charge from anions to cations, so they compare only between sites with like neighbours, and to about 0.03 electron. A positive imbalance makes Vzz more positive, but uneven p orbitals, which aren't counted, often outweigh it.", "At Pd and In, a coarser mesh of k-points may change the gradient by up to a quarter, or by 0.04 × 10²¹ V/m² where it is small."]}, "run_times": {"this_property": ["Our DFT code, r²SCAN single point with electric field gradients (8 atoms, 4,000 k-points): 19 s on 16 vCPUs (AMD EPYC).", "Our DFT code, r²SCAN single point with electric field gradients (8 atoms, 1,728 k-points): 33 s on 4 vCPUs (AMD EPYC).", "Our DFT code, r²SCAN single point (8 atoms, 800 k-points): 25 s on 4 vCPUs (AMD EPYC).", "Together these used 8.9 vCPU-minutes."]}}